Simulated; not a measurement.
{"formula": "Sc6P2O", "space_group": "P2_1/c", "property": "electric field gradients and quadrupole couplings", "method": {"name": "r²SCAN", "program": "dft", "known_error": "In our tests on 74 crystals, 83 quadrupole couplings of various elements lay typically 10% from the measured ones, and within 25% four times in five, though small ones can be far off."}, "notes": ["The gradients are for atoms at rest. Vzz is the tensor's principal value of largest size. A coupling is the size of eQVzz/h, for the isotope's tabulated quadrupole moment Q (Stone, IAEA, INDC(NDS)-0833, 2021). A site's number counts its element's sites in the structure's order."], "caution": "Some of these results are doubtful; see the notes after them.", "values": {"sites": {"Sc1": {"Vzz_1e21_V_per_m2": 2.2, "asymmetry": 0.72, "Vzz_axis": "at 89° to its shortest bond (to O)", "isotope": "45Sc", "quadrupole_coupling_size_MHz": 11.7, "highest_NQR_line_MHz": 2.37}, "Sc2": {"Vzz_1e21_V_per_m2": -2.12, "asymmetry": 0.62, "Vzz_axis": "at 70° to its shortest bond (to O)", "isotope": "45Sc", "quadrupole_coupling_size_MHz": 11.3, "highest_NQR_line_MHz": 2.32}, "Sc3": {"Vzz_1e21_V_per_m2": 1.48, "asymmetry": 0.75, "Vzz_axis": "at 60° to its shortest bond (to O)", "isotope": "45Sc", "quadrupole_coupling_size_MHz": 7.86, "highest_NQR_line_MHz": 1.58}, "P": {"Vzz_1e21_V_per_m2": -2.54, "asymmetry": 0.27}, "O": {"Vzz_1e21_V_per_m2": -1.32, "asymmetry": 0.85, "isotope": "17O", "quadrupole_coupling_size_MHz": 0.818, "highest_NQR_line_MHz": 0.222}}}, "structure": {"cell": {"a": 5.772, "b": 6.679, "c": 10.037, "beta": 123.45}, "sites": [["Sc", "4e", 0.1137, 0.029, 0.251], ["Sc", "4e", 0.1991, 0.6883, 0.0516], ["Sc", "4e", 0.3791, 0.1687, 0.0496], ["P", "4e", 0.3169, 0.1202, 0.7527], ["O", "2a", 0, 0, 0]], "relaxed_in": "r²SCAN", "starting_structure": "a calculated one from the Alexandria database"}, "ground_state": {"method": "r²SCAN", "program": "dft", "energy_above_hull_meV_per_atom": 5, "magnetic_order": "none"}, "notes_on_the_results": {"notes": ["At P and O, a coarser mesh of k-points may change the gradient by up to a quarter, or by 0.04 × 10²¹ V/m² where it is small.", "Where the asymmetry is near 1, Vzz's sign and axis say little."]}, "run_times": {"this_property": ["r²SCAN single point with electric field gradients, 2 runs (18 atoms): 18 s (280 k-points) and 36 s (576 k-points) on 16 vCPUs (AMD EPYC)."]}}